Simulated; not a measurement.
{"material": "Ru in Ti", "family": "solutes and basal stacking faults in ruthenium and titanium", "design": {"metal": "Ti", "solute": "Ru"}, "method": "The DFT code. r²SCAN with PAW at 420 eV and Gaussian smearing of 0.2 eV, extrapolated to none. Periodic stacks of six basal layers of four atoms, with and without the intrinsic fault I₂, have their atoms relaxed in a fixed cell, on a mesh of 17×17×6 k-points in Ru and 15×15×6 in Ti. A solute's volume comes from the stress in a crystal of 96 atoms, which the learned potential PET-OMat (for Ru) or PET-MAD (for Ti) relaxes first. V, Cr, Mn, Fe and Co are given a starting spin. If that potential finds that a rattle lowers any stack with the solute, all four start from its rattled minima, on a coarser mesh.", "check_against_measurements": {"summary": "No measured slope was found for any hcp metal, so the checks are on others. Five solutes' slopes in Cu and Ag were off by 60% of their size, and the ratio between two pure fcc metals' faults by about 30%. A sixth slope, of Mg in Al (Kritzinger 1967), whose measured change is within its own error, was missed by 36 mJ/m² for each at.%. The one hcp metal with a measured fault, Co, came out with the wrong sign (−75 mJ/m², against 27, Korner 1983), and so isn't offered.", "properties": {"slope of the stacking-fault energy": {"bar": "unchecked", "least_change_taken_as_resolved": "20 mJ/m² per at.%"}}}, "no_result": "In the learned potential PET-MAD, two layers of a stack slide 0.9 Å over each other, so it no longer has the stacking that was meant.", "run_times": ["r²SCAN lattice constants in the DFT code (2 atoms): 86 s on 16 vCPUs (Intel Xeon).", "r²SCAN equation of state in the DFT code (2 atoms): 23 s on 16 vCPUs (Intel Xeon).", "vibrations with the learned potential PET-MAD (96 atoms): 45 s on 16 vCPUs (AMD EPYC).", "search for sites, and vibrations, with the learned potential PET-MAD (96 atoms): 104 s on 16 vCPUs (AMD EPYC).", "r²SCAN relaxation, 3 runs (24 to 96 atoms): 23 to 799 s each on 16 vCPUs (AMD EPYC).", "r²SCAN relaxation (24 atoms): 325 s on 60 vCPUs (AMD EPYC).", "search for states of lower symmetry with the learned potential PET-MAD (24 atoms): 60 s on 16 vCPUs (AMD EPYC)."]}